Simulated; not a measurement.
{"material": "amorphous Al₅₂Y₄₈ oxide", "family": "amorphous high-κ oxides", "design": {"base": "Al", "second": "Y", "second_percent": 48, "third": null, "third_percent": 0, "fourth": null, "fourth_percent": 0, "nitrogen": 0}, "nominal_atomic_percent": {"Al": 20.8, "O": 60.0, "Y": 19.2}, "method": "One cell of this glass, which learned potentials quenched from the melt and DFT then relaxed. One cell's values scatter about the glass's. Springs kept the hot anions from pairing. So fast a quench leaves more disorder than a real glass has, and the composition may really crystallise or unmix. VASP then calculated the cells in r²SCAN+rVV10 at one k-point, without spin. A cell counts as relaxed if no force is over 0.15 eV/Å. A learned potential proposes how the ions follow a strain or a field, and directions in which it slides are pinned. That can leave one cell's modulus a fifth too high. The moduli are Voigt's averages, an upper bound. Neighbours are counted within 1.32 times the cation's usual distance to its three nearest anions, and their means are over the cations. The mean bond length averages each kind of bond's median. The formation energy is from the elements' crystals and molecules, whose runs had their own cutoff and k-meshes, with no correction. The electrons' responses are plain r²SCAN's. The spectrum is of independent electrons on a finer mesh, with the empty bands raised by HSE06's shift. Tauc's line is fitted where α is 30,000 to 200,000 per cm, and no gap is given where it ends well below the cells' lowest transitions. The index is at 633 nm, from ε∞ in a finite field, with that spectrum's dispersion.", "check_against_measurements": {"summary": "Against measurements on dense films and bulk glasses of oxides and oxynitrides, this method's mean error, and its root-mean-square error in a change, were: density 1% low and 5% (45 cases); Young's modulus 18% low and 21% (29 cases); index 1% high and 3% (34 cases); dielectric constant κ 3% low and 37% (76 cases); Tauc gap 13% low and 23% (31 cases, and 1 with no value). Over amorphous materials of all sorts, they were 1% high and 2% for 50 bond lengths, and 1% high and 13% for 53 coordination numbers. No formation energy or thermal conductivity was compared.", "properties": {"density": {"bar": "met", "least_change_taken_as_resolved": "12%"}, "Young's modulus": {"bar": "missed, with an error in a change of 21% (23% among films), against a bar of 11% and 64% for predicting no change", "least_change_taken_as_resolved": "26%"}, "refractive index": {"bar": "missed, with an error in a change of 4.1% among films, against a bar of 3.5% and 19% for predicting no change", "least_change_taken_as_resolved": "7%"}, "dielectric constant κ": {"bar": "missed, with an error in a change of 37% (45% among films), against a bar of 15% and 90% for predicting no change", "least_change_taken_as_resolved": "57%"}, "Tauc gap": {"bar": "missed, with an error in a change of 23%, against a bar of 9% and 39% for predicting no change", "least_change_taken_as_resolved": "26%"}, "mean bond length": {"bar": "missed, with an error in a change of 2.7% among films, against a bar of 2% and 22% for predicting no change", "least_change_taken_as_resolved": "4%"}, "mean coordination number": {"bar": "missed, with an error in a change of 13% (15% among films), against a bar of 10% and 69% for predicting no change", "least_change_taken_as_resolved": "17%"}}}, "atoms_in_the_cell": {"Al": 21, "O": 60, "Y": 19}, "density_g_per_cm3": 4.107, "youngs_modulus_gpa": 113.756, "mean_coordination": 5.25, "mean_bond_length_angstrom": 2.098, "formation_energy_ev_per_atom": -3.514, "static_dielectric_constant": 11.727, "refractive_index": 1.816, "tauc_gap_ev": 5.622, "bulk_modulus_gpa": 93.306, "shear_modulus_gpa": 43.86, "electronic_dielectric_constant": 3.226, "hse06_gap_between_levels_at_gamma_ev": 5.045, "failures": [], "structure_from_the_learned_potential": {"cubic_cell_side_angstrom": 10.926, "positions_angstrom": {"Al": [[7.668, 8.77, 1.944], [8.006, 4.524, 7.323], [0.799, 1.176, 10.722], [9.041, 5.586, 2.336], [1.512, 10.311, 8.251], [2.27, 3.706, 6.858], [4.012, 1.457, 7.689], [1.547, 5.205, 1.751], [2.492, 7.856, 7.851], [5.845, 8.617, 4.415], [1.932, 3.827, 9.938], [2.84, 7.85, 2.886], [8.151, 6.502, 4.851], [7.391, 9.879, 7.329], [5.319, 6.056, 3.513], [6.764, 1.607, 6.104], [10.829, 4.859, 7.514], [1.388, 5.895, 4.889], [4.133, 5.924, 6.252], [4.014, 5.976, 9.37], [1.49, 10.913, 2.639]], "O": [[0.259, 10.285, 3.811], [2.814, 3.882, 1.756], [8.111, 6.142, 6.602], [2.709, 0.371, 7.23], [0.145, 0.246, 7.475], [10.466, 6.26, 8.412], [8.56, 4.988, 3.95], [4.9, 2.458, 2.839], [3.683, 4.334, 9.897], [1.24, 3.956, 8.254], [0.97, 4.802, 0.07], [4.555, 0.355, 0.979], [6.027, 5.089, 2.3], [9.274, 2.675, 2.685], [10.901, 8.109, 0.151], [4.534, 7.596, 3.207], [7.049, 1.493, 4.399], [6.073, 9.579, 8.498], [2.998, 9.288, 8.783], [4.455, 5.106, 4.71], [6.323, 3.344, 0.015], [2.441, 5.373, 6.259], [3.727, 7.624, 6.604], [7.081, 9.221, 0.382], [8.28, 7.188, 10.142], [5.344, 6.777, 10.111], [9.423, 7.71, 4.656], [0.539, 0.815, 1.465], [9.232, 9.612, 1.901], [1.314, 4.688, 3.61], [1.495, 2.85, 5.572], [6.82, 9.525, 3.255], [10.389, 2.141, 10.054], [4.505, 9.784, 4.607], [2.212, 2.156, 10.361], [1.648, 7.446, 4.155], [7.396, 4.94, 8.909], [8.24, 0.551, 9.83], [6.556, 8.96, 6.081], [9.555, 3.676, 7.258], [0.951, 10.483, 9.949], [6.498, 6.915, 4.513], [8.099, 7.057, 2.089], [3.805, 3.12, 7.273], [2.167, 9.334, 2.102], [7.9, 0.551, 6.927], [4.915, 5.632, 7.799], [10.876, 5.547, 5.857], [2.504, 1.013, 3.647], [8.732, 4.669, 0.859], [7.325, 1.191, 1.741], [5.228, 0.913, 6.547], [10.7, 6.05, 2.105], [4.86, 1.546, 9.225], [1.064, 8.697, 7.284], [6.909, 3.222, 6.847], [2.486, 6.784, 9.221], [8.681, 8.889, 8.014], [10.027, 1.537, 5.085], [2.38, 6.804, 1.528]], "Y": [[6.814, 5.659, 0.345], [10.179, 6.12, 10.577], [6.086, 10.88, 10.377], [6.951, 3.15, 2.943], [4.486, 9.725, 6.785], [10.34, 3.525, 4.486], [9.129, 9.361, 10.395], [2.05, 8.558, 10.851], [4.18, 2.525, 0.613], [8.588, 2.385, 0.402], [10.091, 7.742, 6.798], [6.89, 7.243, 8.497], [5.243, 0.298, 3.036], [10.695, 8.255, 2.845], [8.995, 0.544, 3.329], [5.621, 3.593, 8.756], [9.529, 1.493, 8.096], [1.035, 0.637, 5.487], [3.082, 3.204, 3.761]]}}, "structure_relaxed_by_dft": {"cubic_cell_side_angstrom": 10.915, "positions_angstrom": {"Al": [[7.657, 8.761, 1.94], [7.995, 4.521, 7.328], [0.809, 1.166, 10.682], [9.034, 5.582, 2.341], [1.514, 10.292, 8.234], [2.27, 3.706, 6.849], [4.004, 1.458, 7.681], [1.534, 5.199, 1.756], [2.493, 7.838, 7.837], [5.837, 8.602, 4.418], [1.921, 3.826, 9.922], [2.839, 7.854, 2.891], [8.145, 6.495, 4.855], [7.386, 9.864, 7.331], [5.318, 6.05, 3.505], [6.754, 1.606, 6.098], [10.816, 4.871, 7.514], [1.382, 5.896, 4.885], [4.136, 5.913, 6.244], [4.004, 5.971, 9.362], [1.472, 10.911, 2.624]], "O": [[0.241, 10.289, 3.796], [2.807, 3.882, 1.757], [8.088, 6.135, 6.602], [2.704, 0.371, 7.224], [0.146, 0.234, 7.46], [10.445, 6.27, 8.413], [8.547, 4.982, 3.949], [4.889, 2.451, 2.833], [3.671, 4.329, 9.889], [1.24, 3.964, 8.244], [0.956, 4.78, 0.08], [4.534, 0.346, 0.983], [6.023, 5.08, 2.292], [9.271, 2.651, 2.689], [10.892, 8.107, 0.169], [4.534, 7.591, 3.199], [7.032, 1.507, 4.388], [6.076, 9.576, 8.505], [3.003, 9.271, 8.767], [4.462, 5.093, 4.703], [6.313, 3.324, 0.031], [2.444, 5.368, 6.244], [3.734, 7.612, 6.595], [7.071, 9.212, 0.379], [8.271, 7.174, 10.138], [5.334, 6.767, 10.108], [9.417, 7.7, 4.648], [0.529, 0.814, 1.435], [9.216, 9.608, 1.898], [1.308, 4.689, 3.606], [1.482, 2.853, 5.57], [6.816, 9.516, 3.259], [10.4, 2.141, 10.009], [4.492, 9.767, 4.607], [2.216, 2.152, 10.331], [1.653, 7.445, 4.157], [7.395, 4.928, 8.919], [8.258, 0.554, 9.817], [6.549, 8.948, 6.079], [9.548, 3.688, 7.25], [0.954, 10.459, 9.929], [6.497, 6.909, 4.502], [8.096, 7.05, 2.071], [3.805, 3.122, 7.267], [2.15, 9.328, 2.103], [7.889, 0.54, 6.909], [4.917, 5.628, 7.795], [10.864, 5.553, 5.858], [2.482, 1.028, 3.628], [8.724, 4.644, 0.875], [7.311, 1.17, 1.714], [5.214, 0.918, 6.53], [10.692, 6.043, 2.104], [4.86, 1.54, 9.213], [1.069, 8.686, 7.272], [6.913, 3.206, 6.862], [2.474, 6.771, 9.211], [8.674, 8.876, 8.017], [10.0, 1.533, 5.111], [2.369, 6.801, 1.537]], "Y": [[6.814, 5.653, 0.338], [10.166, 6.117, 10.576], [6.105, 10.903, 10.394], [6.942, 3.139, 2.892], [4.488, 9.717, 6.787], [10.317, 3.52, 4.49], [9.119, 9.349, 10.379], [2.056, 8.55, 10.838], [4.167, 2.525, 0.615], [8.641, 2.366, 0.41], [10.081, 7.741, 6.79], [6.876, 7.24, 8.493], [5.229, 0.296, 3.037], [10.699, 8.256, 2.815], [8.964, 0.529, 3.347], [5.609, 3.588, 8.761], [9.52, 1.494, 8.056], [1.033, 0.642, 5.477], [3.081, 3.205, 3.762]]}}, "run_times": ["melt and quench on the learned potential PET-MAD-S 1.6 (with VASP's single points, to correct its pressure), 6 runs (100 atoms): 2,817 to 8,930 s each on 4 vCPUs (AMD EPYC, Intel Xeon).", "r²SCAN+rVV10 relaxation in VASP, 6 runs (100 atoms): 352 to 1,334 s each on 16 vCPUs (AMD EPYC, Intel Xeon).", "r²SCAN response to a field in VASP, 4 runs (100 atoms): 1,137 to 1,888 s each on 16 vCPUs (AMD EPYC).", "r²SCAN+rVV10 force constants in VASP, 4 runs (100 atoms): 449 to 788 s each on 16 vCPUs (AMD EPYC, Intel Xeon).", "r²SCAN+rVV10 elastic constants in VASP, 6 runs (100 atoms): 726 to 1,577 s each on 16 vCPUs (AMD EPYC, Intel Xeon).", "HSE06 levels in VASP, 4 runs (100 atoms): 194 to 300 s each on 16 vCPUs (AMD EPYC).", "r²SCAN optical spectrum in VASP, 4 runs (100 atoms): 427 to 1,645 s each on 16 vCPUs (AMD EPYC, Intel Xeon)."]}